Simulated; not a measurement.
{"formula": "TaCo2Cu", "space_group": "I4/mmm", "property": "magnetic ordering temperature, exchange couplings and magnons", "method": {"name": "r²SCAN linear response, with a classical Monte Carlo", "program": "The DFT code and UppASD 6.0.2"}, "notes": ["The spins are turned slightly, with all the electrons free to relax, and the energy is mapped on E = −Σ J e·e over pairs of unit vectors, so a positive J favours parallel spins.", "The Curie–Weiss temperature is much rougher than an ordering temperature, and can have the wrong sign where couplings compete.", "A coupling's neighbours are the number of such pairs that an atom of its first site has, on average.", "The values leave out spin–orbit coupling.", "The remaining notes are on the crystal's structure and ground state.", "r²SCAN puts the magnetic metals Cr, Fe and Co too low in energy beside many of their compounds, so one that has been made can seem unstable, most of all where that element is among its competing phases.", "r²SCAN can give a metal moments that are too large, or that the real one lacks, and can choose the wrong order."], "caution": "Some of these results are doubtful; see the notes after them.", "structure": {"cell": {"a": 4.204, "c": 5.682}, "sites": [["Ta", "2a", 0, 0, 0], ["Co", "4d", 0, 0.5, 0.25], ["Cu", "2b", 0, 0, 0.5]], "relaxed_in": "r²SCAN", "starting_structure": "a calculated one from the Alexandria database"}, "values": {"neel_temperature_K": 724, "mean_field_temperature_K": 849, "curie_weiss_temperature_K": -455, "model_keeps_the_order": true, "magnon_bandwidth_meV": 561, "fastest_magnon_speed_km_per_s": 140, "mean_spins_with_what_they_induce_μB": {"Co": 1.05}, "chief_couplings": [{"pair": "Co–Co", "distance_Å": 2.84, "neighbours": 2, "spins": "opposed", "J_meV": -2.5}, {"pair": "Co–Co", "distance_Å": 2.97, "neighbours": 4, "spins": "parallel", "J_meV": 14.1}, {"pair": "Co–Co", "distance_Å": 4.11, "neighbours": 8, "spins": "opposed", "J_meV": -9.1}, {"pair": "Co–Co", "distance_Å": 4.2, "neighbours": 4, "spins": "parallel", "J_meV": -9.0}, {"pair": "Co–Co", "distance_Å": 5.07, "neighbours": 4, "spins": "opposed", "J_meV": -16.5}, {"pair": "Co–Co", "distance_Å": 5.07, "neighbours": 4, "spins": "opposed", "J_meV": -9.9}, {"pair": "Co–Co", "distance_Å": 5.95, "neighbours": 4, "spins": "parallel", "J_meV": 7.4}]}, "ground_state": {"method": "r²SCAN", "program": "dft", "energy_above_hull_meV_per_atom": 35, "magnetic_order": "antiferromagnetic"}, "notes_on_the_results": {"notes": ["In this calculation it is a metal.", "All of one atom's couplings add up to: Co +219 meV. In such a sum each counts as positive where it favours this order. The model fades them out between 12 and 24 Å, and each sum is of the faded ones, though the chief couplings are given whole. In the model, parallel spins lie 169 meV per spin above this order, with the structure held.", "In the model this order is stable against every small turn, so no spiral, canting or other order lies lower.", "Moments this small change their size as they turn, which the model leaves out, so the temperatures may be wrong by a factor of two or more.", "The magnons are from linear spin-wave theory without anisotropy. The higher magnons would be broadened by the electrons' spin flips. The model holds these small moments at a fixed size, so its magnons may be far off.", "The response is on a k-mesh of 864 points, with a smearing of 0.1 eV.", "A metal's distant couplings converge slowly. In our test on 142 metals of up to 16 atoms, by the force theorem, a k-mesh 1.5 times as fine, with the couplings faded out by 36 Å, changed the mean-field temperature by a median 1%. It changed those stiffnesses and magnon speeds that we would give as values by a median 3%, and one in ten by over 14%, and it reversed the order's stability against small turns in 9 of the metals.", "The remaining notes are on the crystal's structure and ground state.", "The crystal's relaxation began in space group Fm-3m with 4 atoms in the primitive cell, and didn't keep that symmetry."]}, "run_times": {"this_property": ["r²SCAN single point (8 atoms, 150 k-points, spin-polarised, light settings): 5 s on 4 vCPUs (AMD EPYC).", "r²SCAN single point with exchange couplings (8 atoms, 864 k-points, spin-polarised): 11 min on 8 vCPUs (Intel Xeon).", "UppASD, classical Heisenberg Monte Carlo temperature scan with the model's ground state and spin waves (4 spins and 4,648 couplings per cell, supercells of some thousands of spins): 7.6 min on 4 vCPUs (AMD EPYC).", "Together these used 2.0 vCPU-hours."]}}